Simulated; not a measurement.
{"title": "the first reaction of F• near the Ge–Ge chain bond of (*Ge)(*GeF)₂GeF, on Ge(110), with one F on each top Ge atom", "sort": "an etchant's first reaction at a bond", "process": "chemical etching, by neutral molecules or atoms in a vacuum, with no ions, light or solvent", "equation": "the surface + F(g) → F (on its neighbour Ge57), with the surface's Ge40–Ge57 parted", "notation": "A star marks an atom that is bound to the rest of the solid, a dot a dangling bond, and (g) one molecule or atom in the gas.", "surface": "Ge(110), with one F on each top Ge atom. It was made from the H-ended face, with F in place of each H.", "molecules": ["F, fluorine atom"], "method": {"slab": "The slab was cut from the bulk crystal, with 5 atomic layers and an H-capped back. The lowest layer and its H are held. For this record DFT relaxed all but the 24 held atoms of the slab's 84 (Ge₆₀H₁₂F₁₂), in a periodic cell of 12.00 by 11.31 Å at 90° (1.36 nm²) that is 25 Å high.", "dft": "Plane-wave PAW DFT, with a cutoff of 570 eV (around which the plane waves fade out), a 2×2 mesh of k-points shifted from Γ by 0.5 and 0.5 of a step, Gaussian smearing of 0.01 eV and a dipole correction. Each gas is one molecule in a box, at the same cutoff. Structures were converged on r²SCAN+rVV10's own forces, to 0.03 eV/Å unless a doubt says otherwise, by our optimiser, in which a learned potential only chooses the next point. Each energy is then a single point with a search for lower electronic states, magnetic ones included. The values in HSE06-D3(BJ), rev-vdW-DF2 and RPBE are such single points on r²SCAN+rVV10's structures, and not those methods' own minima or saddles. RPBE has no dispersion term, so can put a state that dispersion binds, as it does a large adsorbed molecule, far too high.", "search": "Paths were searched with the potential PET-MAD (PET-MAD-S 1.6, learned from r²SCAN without spin), with D3(BJ) added. From 3 choices of reacting atoms it relaxed 80 poses with the bonds half made, tried to climb from 2 of them to saddles, and drove the bonds from 26 other starts, and found 17 paths, repeats included. The choices were of these sorts: at the reacting atom; at its neighbour. One of the lowest paths was then tried in DFT. A lower path, or another reaction altogether, may exist. Any barrier between the gas and the path's start wasn't searched for in DFT. Beside those counts, a second search from 22 new starts, with another learned potential, offered DFT no further path. Paths that begin after some other reaction were refused. That was so for 8 of the first search's tries, so another reaction may come first.", "clusters": "A value “on a cluster” is the slab's in HSE06-D3(BJ), plus the named method's less HSE06-D3(BJ)'s on H15F2Ge7, which is cut from each structure around the reacting atoms, with H on its 15 cut bonds. A gas is its own cluster. Those runs are the DFT code's, all-electron and scalar-relativistic, with the functionals in x2c-TZVPPall with added diffuse functions, and with no counterpoise correction. Whatever the cluster leaves out, such as most of a molecule's binding by dispersion, stays the hybrid's. As a test of the cut, the change from r²SCAN+rVV10 to HSE06-D3(BJ) in the reaction energy differs by 0.10 eV between cluster and slab, or 3% of that value.", "zero_point_terms": "They are harmonic, from the vibrations of 6 atoms at and around the reacting bonds, with all the others held.", "warnings": "The optimiser's points go through the program's interface for dynamics, which can warn of a trajectory's energy whenever the search jumps to an unrelated structure. A real change of electronic state at a given structure shows against its single point, and is then listed as a doubt."}, "known_errors": ["For five abstractions of H from silanes and germane by H or Br atoms in the gas, whose measured activation energies are 0.03 to 0.22 eV, r²SCAN+rVV10 and HSE06-D3(BJ) gave no barrier, and CCSD(T) on r²SCAN+rVV10's paths was 67% too low, so all missed our mark. The highest step of one atom's removal didn't predict the measured activation energies of eight whole etches of Si and SiO₂, and missed our mark. Three of those, all by halogens or their atoms, had a stage for which no path to a stable product was found, and the other five were off by 0.8 eV on average (about 80%).", "In a random 44 steps with a whole barrier, a harder search from another seed moved that by a mean 0.04 eV (3%), and lowered no highest saddle by over 0.05 eV, but in two it found only a barrier 0.3 or 0.5 eV (5 or 48%) higher. Of eight with a partial or stray path, it lowered one by 1.05 eV (75% of those barriers' mean). Of 11 with no barrier, it gave a saddle in one. ", "Energies are electronic ones, extrapolated to no smearing, with no zero-point, thermal or entropy terms and no spin–orbit coupling. They hold for this slab and coverage, and the slab's size wasn't varied for this case.", "Only this bond was searched, so the etchant may react more easily at another. "], "doubts": ["Semilocal DFT spreads an unpaired electron too widely, which usually lowers a radical's barriers, and can remove them.", "Some of these results are doubtful; see the notes after them."], "reacting_bonds": {"mechanism_searched": "A search for the cleavage of just this bond found no path from the whole etchant and surface. So this one asked only for the radical's binding to either of its atoms, and the equation tells what followed.", "how_the_search_began": "at its neighbour", "bonds_to_form": ["Ge57–F85"]}, "outcome": "No barrier was found along this path. DFT followed it downhill to the reacted state. It starts 0.19 eV below the reactants apart, with the gas's nearest atom 3.1 Å from one of the surface's.", "values": [{"quantity": "barrier from the path's start to its end", "definition": "No saddle was found, in r²SCAN+rVV10. The other methods didn't test that.", "eV": {"r²SCAN+rVV10": 0.0}}, {"quantity": "reaction energy", "definition": "The energy of the path's end less that of the reactants apart. It's negative where the step releases energy. The product is the minimum in which this path ends, and may not be the lowest.", "eV": {"r²SCAN+rVV10": -3.03, "HSE06-D3(BJ)": -2.71, "rev-vdW-DF2": -3.26, "RPBE": -2.86, "ωB97M-V on a cluster": -2.86}, "agreement": "The slab's 3 methods with dispersion agree on the sign, and span 0.55 eV, or 18% of r²SCAN+rVV10's value. RPBE, without dispersion, has the same sign as r²SCAN+rVV10.", "zero_point_term_to_add_eV": {"r²SCAN+rVV10": 0.05}}], "states": {"about": "All of these are r²SCAN+rVV10's, unless a key names another method. An atom's number is its place in the cell, and a bonded neighbour is any atom within about 1.3 times the sum of the covalent radii, which at a saddle can be a mere contact. Energies count from the surface before the step, with any arriving gas far away. Bader's charges are left out where their basins were doubtful, and on a slab with covalent bonds between like atoms, where their signs can mislead. Löwdin's are on another scale, and are too positive by the electrons that their orbitals miss, as their mean shows. Atoms' moments are Hirshfeld's. A slab's gap and edges are those of the whole thin slab at its k-points, surface states and underside included, so they aren't the material's own. Those points omit Γ, so they can overstate even the slab's gap, and serve only to compare states. The dipole is the whole cell's, and is positive where its positive end is on top.", "in_order": [{"state": "the surface before the step", "is": "a minimum", "bonded_neighbours_Å": {"Ge57": "F81 1.73, Ge51 2.43, Ge49 2.43, Ge40 2.45"}, "loewdin_charges_e": {"Ge57": 0.58, "mean of all atoms": 0.03}, "gap_eV": {"r²SCAN+rVV10": 2.06, "HSE06-D3(BJ)": 2.45}, "band_edges_from_the_vacuum_eV": {"r²SCAN+rVV10": {"highest_filled": -7.53, "lowest_empty": -5.47}, "HSE06-D3(BJ)": {"highest_filled": -7.82, "lowest_empty": -5.37}}, "dipole_e_Å": -1.92}, {"state": "the arriving gas", "is": "an atom of F", "bonded_neighbours_Å": {"F85": "none"}, "loewdin_charges_e": {"F85": 0.0, "mean of all atoms": 0.0}, "moments_muB": {"molecule": 1.0, "F85": 1.0}}, {"state": "the path's start", "is": "no minimum, but the point from which DFT's free relaxation began, as the potential's search placed it", "energy_eV": -0.19, "lengths_Å": {"Ge57–F85": 3.5}}, {"state": "the path's end", "is": "a minimum", "energy_eV": -3.03, "lengths_Å": {"Ge57–F85": 1.71}, "bonded_neighbours_Å": {"Ge57": "F85 1.71, F81 1.75, Ge49 2.45, Ge51 2.45", "F85": "Ge57 1.71"}, "loewdin_charges_e": {"Ge57": 1.1, "F85": -0.43, "mean of all atoms": 0.03}, "moments_muB": {"cell": 1.0, "Ge40": 0.47}, "gap_eV": {"r²SCAN+rVV10": 0.88, "HSE06-D3(BJ)": 1.23}, "dipole_e_Å": -1.92, "other_bonds_since_the_reactants": "Ge40–Ge57 parted"}]}, "structures": {"about": "Positions in Å of the reacting groups and the atoms that hold them, with the vacuum along +z. The minima and saddles are r²SCAN+rVV10's. The slab is periodic in its plane, so two bonded atoms may be printed a cell apart.", "the path's start": "Ge40 8.00 4.21 13.26; Ge49 5.99 1.42 15.25; Ge51 10.01 1.42 15.25; Ge57 8.00 2.79 15.30; F81 8.00 3.94 16.58; F85 8.00 1.58 18.58", "the path's end": "Ge40 8.00 4.23 13.22; Ge49 5.90 1.25 15.29; Ge51 10.10 1.25 15.29; Ge57 8.00 2.04 16.29; F81 8.00 3.77 16.05; F85 8.00 1.87 17.99"}, "notes_on_the_results": {"doubts": ["By the path's end, Ge40–Ge57 parted too. The search didn't ask for that, and the energies include it."]}, "run_times": ["r²SCAN+rVV10 relaxation, with the learned potential PET-MAD choosing the steps, 7 runs (84 to 85 atoms): 72 to 4,983 s each on 16 vCPUs (AMD EPYC, Intel Xeon, Intel Xeon 6975P-C).", "r²SCAN+rVV10 single point, with a search for lower electronic states, 9 runs (84 to 85 atoms): 165 to 1,011 s each on 16 vCPUs (AMD EPYC, AMD EPYC 9755, Intel Xeon).", "search for the step's paths with the learned potential PET-MAD and D3(BJ), 2 runs (85 atoms): 1,713 to 2,732 s each on 16 vCPUs (AMD EPYC).", "starts for a second search with the learned potential PET-MAD and D3(BJ), 2 runs (85 atoms): 134 to 136 s each on 8 vCPUs (AMD EPYC).", "searches for saddles and their ends with a learned potential, and not DFT, 2 runs (85 atoms): 7 to 43 s each on one shared H100.", "search for the lowest product with the learned potential PET-MAD and D3(BJ) (85 atoms): 283 s on 16 vCPUs (AMD EPYC).", "r²SCAN+rVV10 relaxation of a molecule in the DFT code, with the learned potential PET-MAD choosing the steps (1 atoms): 19 s on 8 vCPUs (AMD EPYC).", "r²SCAN+rVV10 single point of a molecule in the DFT code, with a search for lower electronic states (1 atoms): 22 s on 8 vCPUs (AMD EPYC).", "rev-vdW-DF2 single point of a molecule in the DFT code, with a search for lower electronic states (1 atoms): 17 s on 8 vCPUs (AMD EPYC).", "RPBE single point of a molecule in the DFT code, with a search for lower electronic states (1 atoms): 8 s on 8 vCPUs (AMD EPYC).", "HSE06-D3(BJ) single point of a molecule in the DFT code, with a search for lower electronic states (1 atoms): 10 s on 8 vCPUs (AMD EPYC).", "rev-vdW-DF2 single point, with a search for lower electronic states, 4 runs (84 to 85 atoms): 126 to 278 s each on 16 vCPUs (AMD EPYC, AMD EPYC 9755).", "RPBE single point, with a search for lower electronic states, 4 runs (84 to 85 atoms): 107 to 221 s each on 16 vCPUs (AMD EPYC, Intel Xeon).", "HSE06-D3(BJ) single point, with a search for lower electronic states, 4 runs (84 to 85 atoms): 27 to 33 s each on one H100.", "r²SCAN+rVV10 force constants by finite differences in the DFT code, 4 runs (84 to 85 atoms): 475 to 5,842 s each on 16 vCPUs (AMD EPYC, Intel Xeon).", "r²SCAN+rVV10 force constants by finite differences in the DFT code (1 atoms): 24 s on 8 vCPUs (AMD EPYC).", "r²SCAN+rVV10 search for saddles and their ends in the DFT code, with the learned potential PET-MAD choosing the steps (85 atoms): 2,410 s on 16 vCPUs (AMD EPYC).", "single points of a molecule or a capped cluster in HSE06-D3(BJ), ωB97M-V, r²SCAN+rVV10, in a triple-zeta basis, in the DFT code, 3 runs (1 to 24 atoms): 3 to 86 s each on 8 vCPUs (AMD EPYC, Intel Xeon).", "search for open lines to the bond with the learned potential PET-MAD and D3(BJ) (85 atoms): 644 s on 16 vCPUs (AMD EPYC).", "r²SCAN+rVV10 search for a direct attack in the DFT code, with the learned potential PET-MAD choosing the steps, 6 runs (85 atoms): 3,466 to 13,998 s each on 16 vCPUs (AMD EPYC, Intel Xeon).", "search for an intact product with the learned potential PET-MAD and D3(BJ) (85 atoms): 416 s on 16 vCPUs (AMD EPYC)."]}